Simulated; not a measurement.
{"formula": "ErAu2", "space_group": "I4/mmm", "property": "relaxed structure and ground state", "method": {"name": "LAK", "program": "VASP 6.6.1", "in_general": "The crystal is relaxed with density functional theory in VASP, a plane-wave PAW code, using LAK, a meta-GGA functional, with spin. DFT starts from a learned potential's guess (PET-MAD or PET-OMat) where that lies near the starting structure, and from the starting structure too where the guess goes far. A few collinear magnetic orders are tried wherever a moment survives, and the relaxation keeps the starting symmetry unless such an order lowers it. All this is at 0 K, for perfectly ordered crystals, without zero-point energy, spin–orbit coupling, a Hubbard U or long-range dispersion forces. VASP gives the energies, forces and stresses, and our own optimiser moves the atoms and the cell, with the stress corrected for the finite cutoff.", "caveats": ["Holding 4f in the core can leave false steps in formation energy against La and Lu, which keep it in the valence. We haven't measured them in LAK. A frozen 4f shell overstates the lanthanides' contraction. In our r²SCAN tests against measured cells, insulators' volumes were typically 2% too large with Pr or Nd and 1 to 2% too small with Dy to Tm, against 0.5% too large with Y, La or Lu.", "Our PAW files hold the 4f electrons of Er in the core, as those of a trivalent ion, so its 4f moments and levels are left out unless a method treats that shell by name."]}, "notes": ["Er is calculated as trivalent, with its 4f electrons held in the core, so their moment and levels are left out.", "Holding 4f in the core can leave false steps in formation energy against La and Lu, which keep it in the valence. We haven't measured them in LAK. A frozen 4f shell overstates the lanthanides' contraction. In our r²SCAN tests against measured cells, insulators' volumes were typically 2% too large with Pr or Nd and 1 to 2% too small with Dy to Tm, against 0.5% too large with Y, La or Lu."], "values": {"volume_Å3_per_atom": 21.58, "density_g_per_cm3": 14.39, "formation_energy_eV_per_atom": -0.875, "band_gap_eV": 0.0, "magnetic_order_without_4f_moments": "none"}, "structure": {"cell": {"a": 3.76, "c": 9.159}, "sites": [["Er", "2a", 0, 0, 0], ["Au", "4e", 0, 0, 0.3378]], "relaxed_in": "LAK", "starting_structure": "a measured one from the Crystallography Open Database", "before_relaxation": {"space_group": "I4/mmm", "cell": {"a": 3.662, "c": 8.92}, "sites": [["Er", "2a", 0, 0, 0], ["Au", "4e", 0, 0, 0.333]]}}, "measured": ["Measured at an unlisted temperature: a = 3.662 Å and c = 8.920 Å (Atoji, The Journal of Chemical Physics, 1972; COD 1510393). The relaxed volume is 8.2% larger. In the measured cell, the relaxed fractional coordinates put every atom within 0.05 Å of its measured place."], "notes_on_the_results": {"notes": ["Relaxed ErAu₂: space group I4/mmm, 3 atoms in the primitive cell, 21.58 Å³ per atom, 14.39 g/cm³", "Neighbours: Er has 10 Au (8 at 3.05 and 2 at 3.09 Å). Au has 5 Au (1 at 2.97 and 4 at 3.11 Å) and 5 Er (4 at 3.05 and 1 at 3.09 Å). The shortest Er–Er distance is 3.76 Å.", "Formation energy: −0.875 eV per atom, from hcp Er (space group P6_3/mmc, with weak ferromagnetic 5d moments in LAK) and fcc Au (space group Fm-3m).", "Magnetism: no moments. No lower state came from starting with parallel spins. Er's 4f moment is left out, since its 4f electrons are held in the core.", "Band gap (LAK): none, so it is a metal. The density of states at the Fermi level, averaged over about 0.1 eV, is 0.35 per eV per atom."]}, "run_times": {"this_calculation": ["VASP, LAK single point, 3 runs (3 atoms, light settings): from 54 s (75 k-points, spin-polarised) to 2.1 min (400 k-points, spin-polarised) on 4 vCPUs (AMD EPYC), summing to 4.0 min.", "The learned potential PET-OMat, finite-difference Hessian to precondition DFT's relaxation, 2 runs (3 atoms): 9 s each on 4 vCPUs (Intel Xeon).", "VASP, LAK relaxation (3 atoms, 400 k-points, 4 steps): 3.7 min on 4 vCPUs (AMD EPYC).", "VASP, LAK relaxation (3 atoms, 1,600 k-points, 3 steps): 2.2 min on 16 vCPUs (AMD EPYC).", "VASP, LAK single point with band energies (3 atoms, 864 k-points, bands at 153 k-points): 3.7 min on 4 vCPUs (AMD EPYC).", "Together these used 82 vCPU-minutes."]}}